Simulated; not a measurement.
{"formula": "Ba(ClO4)2·3H2O", "space_group": "P6_3/m", "property": "elastic stiffness", "method": {"name": "r²SCAN, from the stresses under strains of about 1% with the atoms relaxed, at 0 K", "program": "dft", "known_error": "In our tests of r²SCAN on semiconductors and insulators without moments, the bulk modulus was typically 6% from the measured one (167 crystals), and the shear modulus 4%, mostly too high (57)."}, "notes": ["The constants are the independent ones, in Voigt's notation, with x along a and y in the plane of a and b.", "The first three moduli are a polycrystal's, as Hill's means of Reuss's and Voigt's bounds, and they give the sound speeds and the Debye temperature. The hydrostatic bulk modulus is a single crystal's, in the limit of zero pressure. The minimum conductivity is Cahill's estimate of what vibrations alone would carry in the same solid fully disordered, at high temperature, and isn't the crystal's.", "An elastically stable crystal can still have unstable vibrations.", "The remaining notes are on the crystal's structure and ground state.", "The gap in r²SCAN is typically 20 to 30% too narrow, by our tests."], "structure": {"cell": {"a": 7.257, "c": 9.651}, "sites": [["Ba", "2b", 0, 0, 0], ["H", "6h", 0.0427, 0.3108, 0.25], ["H", "6h", 0.3991, 0.2004, 0.25], ["Cl", "4f", "1/3", "2/3", 0.0329], ["O", "4f", "1/3", "2/3", 0.6167], ["O", "6h", 0.2541, 0.0831, 0.25], ["O", "12i", 0.1762, 0.718, 0.0833]], "relaxed_in": "r²SCAN", "starting_structure": "a measured one from the Crystallography Open Database"}, "values": {"bulk_modulus_GPa": 27.5, "shear_modulus_GPa": 10.3, "young_modulus_GPa": 27.6, "poisson_ratio": 0.33, "elastically_stable": true, "elastic_constants_GPa": {"C11": 46.4, "C12": 21.2, "C13": 12.9, "C33": 61.4, "C44": 5.5}, "density_g_per_cm3": 2.94, "hydrostatic_bulk_modulus_GPa": 27.5, "bulk_modulus_bounds_GPa": [27.5, 27.6], "shear_modulus_bounds_GPa": [8.8, 11.9], "universal_anisotropy_index": 1.7, "bulk_over_shear_modulus": 2.66, "young_moduli_along_x_y_z_GPa": [35.9, 35.9, 56.5], "linear_compressibilities_along_x_y_z_per_TPa": [12.7, 12.7, 10.9], "longitudinal_sound_speed_km_per_s": 3.75, "transverse_sound_speed_km_per_s": 1.87, "mean_sound_speed_km_per_s": 2.1, "debye_temperature_K": 281, "minimum_lattice_thermal_conductivity_W_per_m_K": 0.84}, "measured": ["Measured: density 2.87 g/cm³."], "ground_state": {"method": "r²SCAN", "program": "dft", "energy_above_hull_meV_per_atom": 47, "magnetic_order": "none"}, "run_times": {"this_property": ["r²SCAN relaxation in a fixed cell for the elastic constants, 5 runs (40 atoms, 48 k-points): from 9 s (2 steps) to 42 s (7 steps) on 16 vCPUs (AMD EPYC), summing to 2.0 min."]}}